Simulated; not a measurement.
{"formula": "AlSb", "space_group": "F-43m", "property": "a dopant's or impurity's charge states, levels and formation energy", "of": {"defect": "interstitial Cu"}, "series": ["Guests between the atoms in AlSb (F-43m)", "Cu between the atoms in different crystals"], "results": {"r²SCAN+rVV10": {"method": {"name": "r²SCAN+rVV10 supercell at one k-point, searched from several starting structures in PBEsol, corrected for its size, and set against HSE06's band edges, with the energies of the states that are stable or nearly so from a larger supercell of 128 atoms at four k-points", "program": "VASP 6.6.1 for the supercells and the alignment of the band edges, and our DFT code for the host's permittivities, gap in HSE06 and competing phases, with our own scripts for the search, the relaxations and the size correction", "known_error": "As it's run here, against 10 measured levels of interstitials (all in Si or Ge), this method was 0.08 eV off on average, or 7% of the gap (18% at worst), where guessing mid-gap is 27% off. Any that it didn't find in the gap (2) count as at its edge. That passed our mark. The tests of the method as it's run here weren't blind: the calculation, and our rules for which values count, were refined after results on those cases had been seen, though nothing was fitted to them. Formation energies were checked only for 8 interstitial 3d metals in Si, and were 0.43 eV (16%) from measured ones on average, and mostly too low.", "formation_energies": "They are VASP's, all raised by 0.01 eV, which is our DFT code's difference from it on single points at a charge of +1, each with its own elements. That is because VASP's PAW files here are lighter."}, "values": {"host_band_gap_in_HSE06_eV": 1.76, "stable_charges": null, "transition_levels": [{"charges": "+1/0", "above_valence_band_eV": null, "below_conduction_band_eV": null}, {"charges": "0/-1", "above_valence_band_eV": null, "below_conduction_band_eV": null}], "formation_energy_with_fermi_level_at_valence_band_top_eV": {"+1": 0.64, "0": null, "-1": 3.17}, "formation_energy_with_fermi_level_in_mid_gap_eV": null, "growth_for_these_energies": {"favours_the_defect": "most", "chemical_potentials_from_elements_at_0_K_eV": {"Cu": -0.11}, "in_equilibrium_with": ["elemental Sb", "solid Cu₉Al₄ from the Materials Project"]}, "unpaired_electrons": {"+1": 0, "0": 1, "-1": 0}}, "bader_charges": {"method": "Bader's partition of r²SCAN+rVV10's density in our DFT code, on VASP's structures and spins, in units of e. They are usually much smaller than formal charges.", "by_the_cell's_charge": {"+1": {"guest": -0.14, "nearest_neighbours": [{"element": "Al", "count": 3, "mean_charge": 1.82, "in_the_perfect_crystal": 1.84}, {"element": "Sb", "count": 3, "mean_charge": -1.62, "in_the_perfect_crystal": -1.84}]}, "−1": {"guest": -0.27, "nearest_neighbours": [{"element": "Al", "count": 1, "mean_charge": 0.71, "in_the_perfect_crystal": 1.84}, {"element": "Sb", "count": 4, "mean_charge": -1.57, "in_the_perfect_crystal": -1.84}]}}}, "second_code": {"method": "Our DFT code repeated the stable states in r²SCAN+rVV10 as single points on VASP's structures and spins, with its own PAW files and its own energies of the elements. It then searched each for a lower electronic state, with the spin free and the atoms held. The structures, the band edges, any change in a larger supercell and any hydrogen-like estimate are taken from the first calculation, so those aren't checked. For a localised carrier only the closed shell at its structure was repeated, since its energy is taken from that.", "search_by_charge": {"+1": "It found no state more than 0.05 eV lower.", "−1": "It found no state more than 0.05 eV lower."}}}, "HSE06": {"method": {"name": "HSE06 supercell at one k-point, with the atoms relaxed from where r²SCAN+rVV10 left them after a search in PBEsol, and corrected for its size, with r²SCAN+rVV10's changes of energy in a larger supercell of 128 atoms at four k-points", "program": "Our DFT code, after the semilocal runs in VASP 6.6.1, with our own scripts for the search, the relaxations and the size correction", "known_error": "As it's run here, against 9 measured levels of interstitials (all in Si or Ge), this method was 0.13 eV off on average, or 12% of the gap (28% at worst), where guessing mid-gap is 26% off. Any that it didn't find in the gap (2) count as at its edge. That missed our pass mark, since it lacked over a fifth of the levels. It gave no value for 1 more. The tests of the method as it's run here weren't blind: the calculation, and our rules for which values count, were refined after results on those cases had been seen, though nothing was fitted to them."}, "values": {"host_band_gap_eV": 1.76, "stable_charges": [1, -1], "further_charges_may_be_stable": true, "transition_levels": [{"charges": "+1/-1", "above_valence_band_eV": 1.25, "below_conduction_band_eV": 0.51}]}}, "DD-RSH-CAM": {"method": {"name": "DD-RSH-CAM supercell at one k-point, with the atoms relaxed from where r²SCAN+rVV10 left them after a search in PBEsol, and corrected for its size, with r²SCAN+rVV10's changes of energy in a larger supercell of 128 atoms at four k-points", "program": "Our DFT code, after the semilocal runs in VASP 6.6.1, with our own scripts for the search, the relaxations and the size correction", "known_error": "As it's run here, against 9 measured levels of interstitials (all in Si or Ge), this method was 0.23 eV off on average, or 20% of the gap (54% at worst), and mostly too high, where guessing mid-gap is 26% off. Any that it didn't find in the gap (2) count as at its edge. That missed our pass mark, since it lacked over a fifth of the levels. It gave no value for 1 more. The tests of the method as it's run here weren't blind: the calculation, and our rules for which values count, were refined after results on those cases had been seen, though nothing was fitted to them."}, "values": {"host_band_gap_eV": 1.79, "stable_charges": [1, -1], "further_charges_may_be_stable": true, "transition_levels": [{"charges": "+1/-1", "above_valence_band_eV": 1.31, "below_conduction_band_eV": 0.48}]}}}, "agreement": "The functionals HSE06 and DD-RSH-CAM agree that this defect can turn positive (a donor level) or negative (an acceptor level), and that it is stable at a charge of +1 and −1. A level counts here however deep it is, and needn't dope the crystal. Further charges may be stable in each. The defect has no settled list of charges in r²SCAN+rVV10. The one level that can be compared is (+1/−1): HSE06 and DD-RSH-CAM put it 71% and 73% of the way up their gaps, and differ by 2% of the gap. Levels that aren't settled in r²SCAN+rVV10 are left out of this comparison, and may differ more. These results aren't independent: the hybrids start from r²SCAN+rVV10's structures and spins, or from each other's, and try no other charge, and r²SCAN+rVV10 takes HSE06's band edges.", "formation_energy_from_the_elements_in_mid_gap": {"about": "The guest comes from its element at 0 K, and any atom that it replaces returns to its own, so no compound limits their chemical potentials. The Fermi level is in the middle of HSE06's gap, and each method has its own lowest charge there. The elements have r²SCAN's structures and magnetic orders in each method, but for weak moments and moves worth under 0.05 eV, and any change that r²SCAN found in a larger supercell is added in each. Unless it's noted otherwise, the r²SCAN and rev-vdW-DF2 values are VASP's, shifted by our DFT code's difference from it on single points in r²SCAN. The HSE06 value comes from the same code and supercells as its levels, with no dispersion forces. The rev-vdW-DF2 value comes from single points in VASP on r²SCAN's structures and spins, at each charge within 0.5 eV of the lowest in r²SCAN. HSE06's and rev-vdW-DF2's formation energies haven't been checked against measurements.", "r²SCAN+rVV10": {"no_value": "It isn't settled in this method."}, "HSE06": {"program": "our DFT code", "charge": 1, "energy_eV": 1.24, "by_charge_with_fermi_level_at_valence_band_top_eV": {"+1": 0.36, "−1": 2.86}}, "rev-vdW-DF2": {"no_value": "It isn't settled in this method."}}, "explaining_quantities": {"about": "These are for the first supercell, and the charges that came out stable, except those whose energy is only an estimate. Each functional relaxes from the last one's structure, and stops once it's predicted to gain under 8 meV more (16 in r²SCAN, after its first step), so distances may be a few hundredths of an Å off its own minimum, or still the last one's. One k-point can split bonds that should be equal, by as much as 6% for a soft centre in a narrow gap, and so a splitting of that size doesn't show a real distortion. A guest's move off its site may be false too. Orbitals are Kohn–Sham ones at the supercell's one k-point, which misses the band edges, and count from that functional's own valence-band top with no correction for the cell's charge, so they aren't transition levels. The nearest atoms needn't all be bonded.", "host_band_edges_on_r²SCAN+rVV10's_structure_with_the_mean_potentials_aligned": {"r²SCAN+rVV10": {"valence_band_top_eV": 0.0, "conduction_band_bottom_eV": 1.42}, "HSE06": {"valence_band_top_eV": -0.26, "conduction_band_bottom_eV": 1.49}}, "host_static_permittivity_in_r²SCAN_principal_values": [11.5, 11.5, 11.5], "r²SCAN+rVV10": {"moments_and_shares": "within VASP's atomic spheres", "by_charge": {"+1": {"is_settled": false, "no_atom_moved_in_this_functional": true, "nearest_atoms_Å": {"Al": [2.59, 2.63, 2.63], "Sb": [2.62, 2.63, 2.63]}, "largest_move_of_a_host_atom_Å": 0.11, "the_cell's_moment_μB": 0, "highest_filled_orbital": {"eV": -0.13, "percent_on_the_guest": 2}, "lowest_empty_orbital": {"eV": 1.42, "percent_on_the_guest": 27}}, "0": {"is_settled": false, "nearest_atoms_Å": {"Al": [2.58, 2.58, 2.59, 2.91], "Sb": [2.81, 2.83, 2.93]}, "largest_move_of_a_host_atom_Å": 0.21, "percent_of_the_trapped_carrier_on_the_guest": 38}, "-1": {"is_settled": false, "nearest_atoms_Å": {"Al": [2.4], "Sb": [2.5, 2.61, 2.65, 2.65]}, "largest_move_of_a_host_atom_Å": 2.29, "the_cell's_moment_μB": 0, "highest_filled_orbital": {"eV": 0.51, "percent_on_the_guest": 8}, "lowest_empty_orbital": {"eV": 1.74, "percent_on_the_guest": 3}}}}, "HSE06": {"moments_and_shares": "Hirshfeld's and Voronoi's, in our DFT code", "by_charge": {"+1": {"no_atom_moved_in_this_functional": true, "nearest_atoms_Å": {"Al": [2.59, 2.63, 2.63], "Sb": [2.62, 2.63, 2.63]}, "largest_move_of_a_host_atom_Å": 0.11, "the_cell's_moment_μB": 0, "highest_filled_orbital": {"eV": -0.18, "percent_on_the_guest": 1}, "lowest_empty_orbital": {"eV": 1.81, "percent_on_the_guest": 15}}, "-1": {"nearest_atoms_Å": {"Al": [2.4], "Sb": [2.51, 2.63, 2.66, 2.67]}, "largest_move_of_a_host_atom_Å": 2.27, "the_cell's_moment_μB": 0, "highest_filled_orbital": {"eV": 0.56, "percent_on_the_guest": 4}, "lowest_empty_orbital": {"eV": 2.08, "percent_on_the_guest": 1}}}}, "DD-RSH-CAM": {"moments_and_shares": "Hirshfeld's and Voronoi's, in our DFT code", "by_charge": {"+1": {"nearest_atoms_Å": {"Al": [2.61, 2.65, 2.65], "Sb": [2.64, 2.64, 2.64]}, "largest_move_of_a_host_atom_Å": 0.11, "the_cell's_moment_μB": 0, "highest_filled_orbital": {"eV": -0.18, "percent_on_the_guest": 1}, "lowest_empty_orbital": {"eV": 1.92, "percent_on_the_guest": 13}}, "-1": {"nearest_atoms_Å": {"Al": [2.42], "Sb": [2.52, 2.64, 2.68, 2.68]}, "largest_move_of_a_host_atom_Å": 2.27, "the_cell's_moment_μB": 0, "highest_filled_orbital": {"eV": 0.52, "percent_on_the_guest": 3}, "lowest_empty_orbital": {"eV": 2.12, "percent_on_the_guest": 1}}}}}, "structure": {"host": {"relaxed_in": "r²SCAN+rVV10", "relaxed_by": "our DFT code", "cell": {"a": 6.158}, "sites": [["Al", "4a", 0, 0, 0], ["Sb", "4c", 0.25, 0.25, 0.25]], "starting_structure": "a measured one from the Crystallography Open Database"}, "defect_in_r²SCAN+rVV10": {"supercell_vectors_Å": [[9.237, 0.0, -9.237], [0.0, 9.237, -9.237], [9.237, 9.237, 0.0]], "the_16_nearest_atoms_from_the_guest_by_charge_Å": {"+1, not settled": [["Al", -0.78, -2.34, 0.78], ["Sb", 0.81, -0.77, 2.37], ["Sb", 0.79, 2.37, -0.8], ["Sb", -2.38, -0.78, -0.81], ["Al", -0.79, 0.79, -2.38], ["Al", 2.38, 0.8, 0.78], ["Sb", -2.28, 2.29, 2.27], ["Al", 2.3, -2.29, -2.31], ["Sb", 0.77, -3.84, -0.78], ["Sb", 3.86, -0.76, -0.78], ["Al", -0.76, 0.79, 3.87], ["Sb", 0.76, -0.77, -3.87], ["Al", -3.87, 0.79, 0.76], ["Al", -0.78, 3.88, 0.76], ["Sb", -2.33, -3.84, 2.32], ["Sb", 3.88, 2.35, 2.33]], "0, not settled": [["Al", -1.31, -1.82, 1.29], ["Al", 1.85, 1.32, 1.23], ["Al", -1.24, 1.32, -1.85], ["Sb", 0.27, -0.22, 2.79], ["Sb", -2.8, -0.21, -0.29], ["Al", 1.71, -1.62, -1.72], ["Sb", 0.3, 2.9, -0.3], ["Sb", 0.25, -3.3, -0.27], ["Sb", 3.43, -0.18, -0.29], ["Sb", 0.28, -0.17, -3.43], ["Al", -1.25, 1.35, 4.32], ["Al", -4.33, 1.35, 1.25], ["Al", -1.25, 4.42, 1.24], ["Sb", -2.78, 2.88, 2.77], ["Al", 1.85, -1.76, 4.31], ["Al", -4.32, -1.76, -1.86]], "-1, not settled": [["Al", 1.37, -1.41, 1.37], ["Sb", -1.44, 1.46, -1.43], ["Sb", 1.5, 1.49, 1.52], ["Sb", 1.57, -1.54, -1.48], ["Sb", -1.48, -1.53, 1.57], ["Al", -3.0, 0.01, -2.99], ["Al", 0.02, 3.01, -2.98], ["Al", -2.99, 3.01, 0.02], ["Al", 0.07, -3.13, -3.0], ["Al", -3.01, -3.12, 0.09], ["Al", 3.13, 3.01, 0.08], ["Al", 0.06, 3.01, 3.14], ["Al", 3.15, -0.05, -3.01], ["Al", -3.01, -0.05, 3.16], ["Al", 3.08, -0.06, 3.1], ["Al", 3.14, -3.14, 0.03]]}}}, "notes": {"on all the methods": ["Charges from +3 to −1 were calculated, in a supercell of 54 atoms whose images lie 13.1 Å apart. There, at one mean-value k-point, away from Γ, VASP relaxed 56 defect structures with PBEsol, and then, with r²SCAN+rVV10, the best at each charge that the defect held. A relaxation stops, often at its first step in the second functional, once it is predicted to gain under 4 meV more in the first or 8 meV in the second (16 after its first step), and that gain is counted. One that runs out of steps may have up to 50 meV left. The size correction (after Kumagai and Oba) uses a static permittivity of 11.5. Of the structures in PBEsol, 36 began from random places, at charges of +1, 0 and −1. Where PBEsol left other forms near the best there, the lowest few were relaxed in r²SCAN+rVV10 too. Last, four in PBEsol began from the best structure of a nearby charge. That stage, with its finds carried to nearby charges, lowered the first supercell's own state by 0.20 eV at −1.", "Only its likeliest places and some random ones were calculated, so a lower one may have been missed.", "A guest that takes a host atom's site, and leaves that atom between the others, can count as this defect too, but the search often misses such forms. The values aren't compared with those of the two as separate defects, which may cost less.", "At a charge of −1 it has in effect taken one Al's site in the first supercell, so the atom without a site is the host's.", "Only the nearest neighbours are listed, so longer bonds may be left out.", "Every value leaves out spin–orbit coupling, which in r²SCAN+rVV10 narrows the host's gap by 0.21 eV (14%).", "The host was relaxed with its symmetry kept. On a coarser k-mesh that both codes took, VASP's gap with the supercell's PAW files differs from our DFT code's in HSE06 by +0.052 eV (+3.0%), and in DD-RSH-CAM by +0.204 eV (+11.4%). The conduction-band bottom is set by our DFT code's gap, so depths below it from VASP's cells would change by as much against VASP's own.", "DD-RSH-CAM's share of exact exchange comes from the electronic permittivity in r²SCAN, and wasn't made self-consistent. Fitted to the screening in the random-phase approximation on r²SCAN's bands, its inverse range is 1.14 Å⁻¹.", "The search can still miss a lower structure. In 91 settled defects of a random sample, twelve further random starting structures at each charge that they held lowered the least energy at some Fermi level by over 0.1 eV in 11, in r²SCAN's first supercell. The median of those falls was 0.4 eV (17% of the gap), and the largest 1.9 eV. Counting unstable charges too, 27 of 424 states fell by over 0.1 eV. This record's values include no such further random structures.", "At a charge of −1, the stage with random starts replaced the search's earlier state, for a gain of under 0.5 eV. That earlier state didn't go on to any larger supercell or hybrid, where it could be the lower. ", "To scale any error here, 0.1 eV is 5.7% of this crystal's gap in HSE06. The tests and other runs of ours that the methods' notes cite mostly used earlier builds of the programs."], "on r²SCAN+rVV10": ["Aligned by the mean electrostatic potential, HSE06's valence-band top lies 0.26 eV below r²SCAN+rVV10's, and its conduction-band bottom 0.07 eV above r²SCAN+rVV10's, whose gap is 1.42 eV with the supercell's settings. Unless it is said below, a deep level stays put while those edges move, so its depth changes by that edge's shift.", "With r²SCAN+rVV10, VASP also relaxed the states that are stable or nearly so in a larger supercell, of 128 atoms whose images lie 17.4 Å apart, and corrected them likewise. That changed their energies by +0.04 eV at +1, +0.01 eV at 0, +0.04 eV at 0 with the electron trapped and +0.01 eV at −1. In that cell they and the perfect crystal were last relaxed with four k-points in place of one, which by itself changed their energies by up to 0.02 eV, except that a state with a trapped or a widely spread carrier kept one, and takes that change from a state without it. The results include those changes, while the structures and the relaxation that follows a capture are the first cell's. Any other charge takes the change of the nearest one that was repeated without a trapped carrier. Counting from the valence-band top, the first cell alone gave (+1/0) at 1.22 eV; (0/−1) at 1.34 eV. Not all of that is settled.", "At a charge of +1, it has 3 Al at 2.59 to 2.63 Å and 3 Sb at 2.63 Å. At a charge of −1, it has 1 Al at 2.40 Å and 4 Sb at 2.50 to 2.65 Å, and one Al atom has moved 2.3 Å away from it. At a charge of 0 the defect has the localised electron. 38% of its orbital is on one Cu. The Cu's 3 bonds to Al, of 2.59 to 2.63 Å, shorten by between 0.00 and 0.04 Å. The Cu moves 0.88 Å relative to those neighbours.", "From its element at 0 K, whatever else that would form, it costs 0.11 eV less.", "The following capture's numbers are only for information, and aren't settled, since the energy of one of its two charges isn't. At a charge of 0 the defect can capture a hole from the valence-band top, which frees 1.22 eV. The atoms then move, by 7.7 amu^½ Å in mass-weighted distance, and give 0.38 eV to phonons, so the emission peaks at 0.84 eV. Of that relaxation, 0.04 eV is the correction for the cell's size, mostly for the ions' polarisation beyond it. The motion and its forces are only those within the cell. By the forces that set off that motion, the phonons' mean energy is 19 meV, and so the Huang–Rhys factor is 20. That makes the band 0.20 eV wide at half its height in the cold, and 0.34 eV at 300 K. The two states' parabolas cross 0.46 eV up, which is the classical barrier to capture without light. Any error in HSE06's gap passes into these energies.", "Where Cu has a partly filled d or f shell, its levels are less sure, since r²SCAN misplaces such a shell.", "At a charge of 0 the electron is loosely trapped. In our tests such ones came out up to 1.1 eV deeper than in HSE06, so that charge's energy and levels aren't settled. That charge may be the lowest in mid-gap, so the energy there isn't settled.", "These numbers aren't settled, and are only for information. The charges that came out stable are +1, 0 and −1. With the Fermi level at the valence-band top, the formation energy came out at 1.86 eV at a charge of 0. A localised carrier's energy is from an orbital of the distorted cell without it, and moves with its band edge from r²SCAN to HSE06. Counted from the valence-band top, the runs put the level (+1/0) at 1.22 eV and the level (0/−1) at 1.31 eV. In mid-gap the formation energy came out at 1.52 eV.", "The chemical potentials rest on energies at 0 K in r²SCAN+rVV10, by our DFT code, of the elements, the host and any competing phases, each relaxed within its symmetry and searched for lower magnetic states in small cells. Those phases were picked from lists of known and predicted crystals by earlier calculations and learned potentials' estimates, so one may have been missed. Unmeasured cells that seem to be only the host with a little of the guest weren't counted."], "on HSE06": ["Our DFT code then relaxed the perfect cell and four of the defect's structures in HSE06, on the same lattice but without dispersion forces. The perfect cell's atoms hardly moved. The valence-band top is the perfect cell's highest level, moved by HSE06's step from its k-point to the true top, and the gap of 1.8 eV is HSE06's by our DFT code.", "At each structure's end our DFT code searched for a lower electronic state, with the net spin free. The atoms were held in that search, so it can miss a state that is lower only once they have moved. For the states that count it found none more than 0.03 eV lower.", "With r²SCAN+rVV10, VASP also relaxed the states that are stable or nearly so in a larger supercell, of 128 atoms whose images lie 17.4 Å apart, and corrected them likewise. That changed their energies by +0.04 eV at +1, +0.04 eV at 0 and +0.01 eV at −1. In that cell they and the perfect crystal were last relaxed with four k-points in place of one, which by itself changed their energies by up to 0.02 eV, except that a state with a trapped or a widely spread carrier kept one, and takes that change from a state without it. HSE06 wasn't run in that cell, and its energies at those charges are given the same changes. Any other charge takes the change of the nearest one that was repeated without a trapped carrier. Where its own electron is spread and not trapped, that state takes the change of the one without it.", "As the Fermi level rises through the gap, the defect's charge goes from +1 to −1. (+1/−1) lies 1.25 eV above the valence-band top and 0.51 eV below the conduction-band bottom. It takes more than one electron at once, but there the charge 0 lies 0.09 eV higher, so near that a negative U isn't shown.", "Counting from the valence-band top, the study from r²SCAN+rVV10's energies, in the same gap, has (+1/0) at 1.22 eV; (0/−1) at 1.31 eV. That study's energy at a charge of 0 isn't plain r²SCAN's, whose self-interaction tends to spread a carrier. The trapped electron's energy is taken from its orbital, as calculated in the same structure without that carrier. Not all of that study's levels are settled.", "At a charge of +1, it has 3 Al at 2.59 to 2.63 Å and 3 Sb at 2.63 Å. At a charge of −1, it has 1 Al at 2.40 Å and 4 Sb at 2.51 to 2.67 Å, and one Al atom has moved 2.3 Å away from it.", "The defect's own relaxation in HSE06 gained 0.00 eV at +1, 0.01 eV at 0 and 0.02 eV at −1. With self-interaction taken out, the study in r²SCAN traps an electron 0.54 eV from the conduction-band bottom, at a charge of 0. Methods can differ by half an eV or more on such a carrier, even on one structure.", "The following capture's numbers are only for information, and aren't settled, since one of its two states isn't counted as stable. At a charge of −1 the defect can capture a hole from the valence-band top, which frees 1.16 eV. The atoms then rearrange, by 22.6 amu^½ Å in mass-weighted distance, and give 0.42 eV to phonons, so the emission peaks at 0.75 eV. An atom moves by 1.5 Å or more, even to the nearest copy of the final structure. Any error in HSE06's gap passes into these energies. So this capture's relaxation probably includes a step from one well to another, which one pair of parabolas doesn't describe, and no phonon energy, Huang–Rhys factor, barrier or width is given. This capture is at the level (0/−1), 1.16 eV above the valence-band top and 0.59 eV below the conduction-band bottom. That isn't among the levels above, since the state at a charge of 0 misses being stable by 0.09 eV where it comes nearest. In that state, with one unpaired electron, it has 4 Al at 2.59 to 2.94 Å and 3 Sb at 2.82 to 2.93 Å. The guest has a host atom's site at a charge of −1 but not at 0, so the zero-phonon line and any relaxation energy include that rearrangement, which a capture may not bring about.", "Where Cu has a partly filled d or f shell, its levels are less sure, since its starting structures and spins come from semilocal functionals, and a hybrid too can misplace such a shell."], "on DD-RSH-CAM": ["Our DFT code then relaxed the perfect cell and four of the defect's structures in DD-RSH-CAM, on the same lattice but without dispersion forces. The perfect cell's atoms hardly moved. The valence-band top is the perfect cell's highest level, moved by DD-RSH-CAM's step from its k-point to the true top, and the gap of 1.8 eV is DD-RSH-CAM's by our DFT code. DD-RSH-CAM's share of exact exchange falls from 100% at short range to 10% at long range, which is the inverse of the crystal's electronic permittivity, and is half way between at 0.4 Å.", "At each structure's end our DFT code searched for a lower electronic state, with the net spin free. The atoms were held in that search, so it can miss a state that is lower only once they have moved. For the states that count it found none more than 0.03 eV lower.", "With r²SCAN+rVV10, VASP also relaxed the states that are stable or nearly so in a larger supercell, of 128 atoms whose images lie 17.4 Å apart, and corrected them likewise. That changed their energies by +0.04 eV at +1, +0.04 eV at 0 and +0.01 eV at −1. In that cell they and the perfect crystal were last relaxed with four k-points in place of one, which by itself changed their energies by up to 0.02 eV, except that a state with a trapped or a widely spread carrier kept one, and takes that change from a state without it. DD-RSH-CAM wasn't run in that cell, and its energies at those charges are given the same changes. Any other charge takes the change of the nearest one that was repeated without a trapped carrier. Where its own electron is spread and not trapped, that state takes the change of the one without it.", "As the Fermi level rises through the gap, the defect's charge goes from +1 to −1. (+1/−1) lies 1.31 eV above the valence-band top and 0.48 eV below the conduction-band bottom. It takes more than one electron at once, but there the charge 0 lies 0.03 eV higher, so near that a negative U isn't shown.", "Counting from the valence-band top, the study from r²SCAN+rVV10's energies, in HSE06's gap of 1.8 eV, has (+1/0) at 1.22 eV; (0/−1) at 1.31 eV. That puts (+1/0) 0.54 eV and (0/−1) 0.45 eV below HSE06's conduction-band bottom. That study's energy at a charge of 0 isn't plain r²SCAN's, whose self-interaction tends to spread a carrier. The trapped electron's energy is taken from its orbital, as calculated in the same structure without that carrier. Not all of that study's levels are settled.", "At a charge of +1, it has 3 Al at 2.61 to 2.65 Å and 3 Sb at 2.64 Å. At a charge of −1, it has 1 Al at 2.42 Å and 4 Sb at 2.52 to 2.68 Å, and one Al atom has moved 2.3 Å away from it.", "The defect's own relaxation in DD-RSH-CAM gained 0.01 eV at +1, 0.04 eV at 0 and 0.04 eV at −1. With self-interaction taken out, the study in r²SCAN traps an electron 0.54 eV from the conduction-band bottom, at a charge of 0. Methods can differ by half an eV or more on such a carrier, even on one structure.", "The following capture's numbers are only for information, and aren't settled, since one of its two states isn't counted as stable. At a charge of −1 the defect can capture a hole from the valence-band top, which frees 1.28 eV. The atoms then rearrange, by 22.6 amu^½ Å in mass-weighted distance, and give 0.53 eV to phonons, so the emission peaks at 0.75 eV. An atom moves by 1.5 Å or more, even to the nearest copy of the final structure. Any error in DD-RSH-CAM's gap passes into these energies. So this capture's relaxation probably includes a step from one well to another, which one pair of parabolas doesn't describe, and no phonon energy, Huang–Rhys factor, barrier or width is given. This capture is at the level (0/−1), 1.28 eV above the valence-band top and 0.51 eV below the conduction-band bottom. That isn't among the levels above, since the state at a charge of 0 misses being stable by 0.03 eV where it comes nearest. In that state, with one unpaired electron, it has 4 Al at 2.61 to 2.97 Å and 3 Sb at 2.86 to 2.94 Å. The guest has a host atom's site at a charge of −1 but not at 0, so the zero-phonon line and any relaxation energy include that rearrangement, which a capture may not bring about.", "Where Cu has a partly filled d or f shell, its levels are less sure, since its starting structures and spins come from semilocal functionals, and a hybrid too can misplace such a shell."]}, "run_times": ["HSE06 single point, with a search for lower states, in our DFT code, 2 runs (54 to 55 atoms): 14 to 18 s each on one H200.", "HSE06 relaxation, with a search for lower states, in our DFT code, 5 runs (54 to 55 atoms): 9 to 16 s each on one H200.", "HSE06 band edges of the host in our DFT code (2 atoms): 6 s on 16 vCPUs (AMD EPYC).", "DD-RSH-CAM single point, with a search for lower states, in our DFT code, 2 runs (54 to 55 atoms): 15 to 25 s each on one H200.", "DD-RSH-CAM relaxation, with a search for lower states, in our DFT code, 5 runs (54 to 55 atoms): 11 to 30 s each on one H200.", "DD-RSH-CAM band edges of the host in our DFT code (2 atoms): 7 s on 16 vCPUs (AMD EPYC).", "HSE06 relaxation, with a search for lower states, in our DFT code (55 atoms): 616 s on 8 vCPUs (Intel Xeon).", "DD-RSH-CAM relaxation, with a search for lower states, in our DFT code (55 atoms): 704 s on 8 vCPUs (AMD EPYC).", "HSE06 single point of a reference in our DFT code (1 atoms): 14 s on 8 vCPUs (AMD EPYC).", "r²SCAN+rVV10 single point, with a search for lower states, in our DFT code, 4 runs (54 to 55 atoms): 38 to 143 s each on 8 vCPUs (AMD EPYC, Intel Xeon).", "r²SCAN+rVV10 single point of a reference in our DFT code (1 atoms): 3 s on 8 vCPUs (AMD EPYC)."]}